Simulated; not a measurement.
{"title": "Selective deposition: MoO₂Cl₂ [dichlorodioxomolybdenum] on a layer of the inhibitor EtOH [ethanol] on amorphous TiO₂ with 4.1 OH per nm²", "layer": {"each_molecule_binds_by": "EtOH + OH* → C₂H₅O* + H₂O", "molecules_in_the_full_cell": 6, "molecules_per_nm2": 4.1, "note": "The layer is taken as given here, whether or not it would form and last at a process's temperature."}, "notation": "A star marks what is bound to the surface, and an inhibitor's group is written as its formula in square brackets.", "series": [{"series": "Selective deposition: MoO₂Cl₂ [dichlorodioxomolybdenum] on a layer of EtOH [ethanol] on each surface", "what_changes": "the surface"}, {"series": "Selective deposition: each precursor on a layer of EtOH [ethanol] on amorphous TiO₂ with 4.1 OH per nm²", "what_changes": "the precursor"}, {"series": "Selective deposition: MoO₂Cl₂ [dichlorodioxomolybdenum] on a layer of each inhibitor on amorphous TiO₂ with 4.1 OH per nm²", "what_changes": "the inhibitor"}], "method": {"slab": "The slab is a free film of fixed area, which a learned potential quenched from the melt and r²SCAN+rVV10 relaxed. Its lower part is held, and its back is bare. r²SCAN+rVV10 chose the places of three split water molecules on top, and found none of the potential's annealed forms lower. Learned potentials proposed the layer's packing. For this record DFT relaxed all but the 47 held atoms of the slab's 153 (Ti₃₆C₁₂H₃₀O₇₅), in a periodic cell of 13.00 by 13.00 Å at 120° (1.46 nm²) that is 27.5 Å high. Those atoms and that height are the full layer's.", "dft": "Plane-wave PAW DFT, with a cutoff of 540 eV (around which the plane waves fade out), the Γ point alone, Gaussian smearing of 0.01 eV and a dipole correction. Each gas is one molecule in a box, at the same cutoff. Structures were converged on r²SCAN+rVV10's own forces, to 0.05 eV/Å, or at worst 0.1, unless a doubt says otherwise, by our optimiser, in which a learned potential only chooses the next point. Each energy is then a single point with a search for lower electronic states, magnetic ones included. The values in HSE06-D3(BJ), optB88-vdW, rev-vdW-DF2 and ωB97M-V are such single points on r²SCAN+rVV10's structures, and not those methods' own minima or saddles.", "search": "The structures were proposed by the potential PET-MAD (PET-MAD-S 1.6, learned from r²SCAN without spin), with D3(BJ) added. For binding, the whole precursor was dropped on the layer from up to 32 starts, and the lowest were briefly annealed with the layer. A reaction's own start counts as bound too, unless the potential's way in to it has a hump that would hinder it. A lower start behind such a hump is noted, or listed as a reaction if it binds by over 1.8 eV. Each search's energies count from the lowest, in DFT, of a few forms of the layer alone, among them any lower one that it had itself made. These reactions were searched, unless a note says otherwise: the sort that is fastest on the clean face and up to two others, at the roomiest places that the layer leaves, and the likeliest of a few sorts of attack on the inhibitor. For each, the precursor was lowered into the layer from up to 32 starts, held with its bonds half made, and annealed. The lowest structures were climbed to saddles, or scanned along those bonds. Where the top was low, the precursor was also drawn back out by stages, to look for a higher point on its way in. DFT then converged the best path's top and its products, but didn't follow the path between them. A saddle has a negative curvature in DFT along the reacting bonds, and may have soft unstable motions besides. Where none was reached, the top is a structure that springs held, without the springs' energy, which can lie above or below the true saddle. Where the way in has a top too, the values are for the one whose free energy at 500 K is estimated to be higher, and each rate takes whichever is higher by its own method and temperature. A second learned potential also annealed some of the best structures, and its structure is used where DFT found that clearly lower. A lower pose or path, or another reaction altogether, may exist.", "states": "All of these are r²SCAN+rVV10's, unless a key names another method. An atom's number is its place in the cell, and a bonded neighbour is any atom within about 1.3 times the sum of the covalent radii, which at a saddle can be a mere contact. Energies count from the surface before the step, with any arriving gas far away. A slab's gap and edges are those of the whole thin slab at its k-points, surface states and underside included, so they aren't the material's own. The dipole is the whole cell's, and is positive where its positive end is on top. The room above a site is the mean distance to the inhibitors' nearest heavy atom from points 1.5, 3 and 4.5 Å above it, each counted up to 6 Å. Positions are those of the precursor and the atoms that hold it, with the vacuum along +z.", "rates": "Rates are by transition-state theory, from each named method's energies on r²SCAN+rVV10's structures, with a value for each temperature. The spread is the range of the methods' logarithms. rev-vdW-DF2 and optB88-vdW are close kin, so their agreement shows little. Gases are ideal, with their translation, rigid rotation, symmetry number and spin. Vibrations from the clean face are r²SCAN+rVV10's harmonic ones for the same sort of state without the inhibitor, so they leave out any entropy that crowding takes. Estimated vibrations come from a rule of ours, which turns a gas's rigid motions into soft vibrations and is fitted to calculated ones, so their prefactors are only typical ones. On 919 calculated states, most of them outside that fit, it misses the free energy's thermal part by 12% on average (about 13-fold in a rate at 280 °C), and by far more with bulky ligands, so it's shifted to match a like calculated state where there is one. Every site is taken to cover 0.2 nm², to match the calculated one, to ignore its neighbours and to trap each molecule that strikes it while it's empty. Desorption follows from that by detailed balance. “At once” marks a constant over kT/h, about 10¹³ s⁻¹, where this theory fails and no spread is given. A reaction's rate is how fast an unreacted site is converted for good, if that were its only reaction. A product can fall back until its by-product leaves, or until a further step uses it up, which is assumed to take a second. Only the time that a site spends unreacted is counted, so a rate can exceed that step's. The rate includes the wait for a molecule, so it can't exceed the collisions, and methods that all reach that limit may still differ on the barrier. Tunnelling, other conformers and a weakly bound molecule's free gliding are left out, so the spread isn't the whole error. These are single steps on an ideal face, and not rates of growth."}, "known_errors": ["This method's transition states missed our check against measurements: r²SCAN+rVV10 put 18 of 19, mostly of small molecules on silicon and metals, lower against the gas than experiments do, and was off by 0.38 eV on average (76% of their mean size, or 3.7 decades in a rate at 250 °C), and rev-vdW-DF2 by 0.30 eV (59%). A second check judged r²SCAN+rVV10's mean errors by pass marks that we fixed beforehand. Its measurements are mostly of small molecules, and its desorptions mostly of weakly bound ones, near 200 K. The 55 free-energy barriers to desorption from metals were 22% off, mostly too high, which passes, but is no better than guessing one value for all (rev-vdW-DF2 was 30% off, mostly too low, and misses). Without Au and Ag r²SCAN+rVV10's error is 32%, which would miss. The 31 on bare oxides and graphite were 18% off, which passes (rev-vdW-DF2 was 29% off, and misses). The 20 prefactors of desorption were 1.5 decades off, mostly too high, which only just passes, but is no better than guessing one value for all. The 16 free-energy barriers to a first reaction on metals were 26% off, mostly too low, which misses (rev-vdW-DF2 was 26% off, mostly too low, and misses). The 14 free-energy barriers to a layer's decomposition on metals were 51% off, mostly too high, which misses, and is no better than guessing one value for all (rev-vdW-DF2 was 50% off, and misses). The worst was four times too high, in a perfect layer that left its fragments no free site, and 3 more layers gave no value. The 10 chances that a precursor reacts at a collision were 4.2 decades off, too high in 8, which misses, and is no better than guessing one value for all (rev-vdW-DF2 was 4.0 decades off, too high in 8, and misses). About half of those references are our estimates from the dose that saturates a face, whereas the calculation is for its best site. The 12 chances that H₂ or CH₄ reacts at a collision with a metal were 1.6 decades off, too high in 12, which passes (rev-vdW-DF2 was 1.0 decades off, too high in 10, and passes). The 43 full layers' densities were 27% off, which misses. On metals the outcome was right for 42 of 43 molecules that react on heating, and 18 of 27 that leave whole, which misses. Another 5 of its slowest cases hadn't ended. No rate was checked for a precursor of Mo, Ru or Hf, on a native oxide, or for any precursor on a layer.", "The layer is one packing in a small periodic cell, on an ideal slab, and a missing molecule repeats in every cell. A real layer has a range of gaps, and boundaries and dirt, and can spread aside to make room. A co-reactant can also change it, as by hydrolysing a silane's remaining ligands. So these numbers don't say whether a real film grows. No barrier in a layer has been checked against a measurement.", "Forty cases on layers were searched again, from another seed and with twice the effort. In r²SCAN+rVV10, 76 bound states moved by 0.06 eV on average (5% of the binding), and three were lower by 0.2 to 0.9 eV. 126 reactions' tops moved by 0.15 eV (13% of their mean distance from the gas's level): 12 were lower by 0.2 to 1.3 eV, and 14 higher by 0.2 to 1.0. So the fastest rate at 250 °C moved over a hundredfold on 17 of 75 faces. Both searches share their potentials and their rules for sites, and can miss the same path.", "Outside the rates, energies are electronic ones, extrapolated to no smearing, with no zero-point, thermal or entropy terms and no spin–orbit coupling. They hold for this slab and coverage, and the slab's size wasn't varied for this case.", "These are calculated steps on ideal slabs, and no forecast of whether or where a film grows, even where the methods agree. A rule that we built on such steps called 22 of 50 published cases of selective deposition rightly (44%), where always saying “no selectivity” gets 25."], "on_the_full_layer": {"the_layer_alone": {"room_above_the_roomiest_site_Å": 3.4, "gap_eV": {"r²SCAN+rVV10": 2.99, "HSE06-D3(BJ)": 4.15}, "band_edges_from_the_vacuum_eV": {"r²SCAN+rVV10": {"highest_filled": -6.23, "lowest_empty": -3.24}, "HSE06-D3(BJ)": {"highest_filled": -6.96, "lowest_empty": -2.81}}, "dipole_e_Å": 1.33}, "binding": {"value": {"quantity": "adsorption energy of the whole precursor, which is negative where it binds", "eV": {"r²SCAN+rVV10": -1.1, "HSE06-D3(BJ)": -1.09, "optB88-vdW": -1.08, "rev-vdW-DF2": -0.87, "ωB97M-V": -1.0}, "agreement": "The slab's 5 methods with dispersion agree on the sign, and span 0.23 eV, or 21% of r²SCAN+rVV10's value."}, "held_by": "bonding of its Mo to an inhibitor's O and bonding of its O to the face's Ti", "shortest_distances_Å": {"its O to the face's Ti": 2.08, "its Mo to an inhibitor's O": 2.06}, "height_of_its_Mo_above_the_undisturbed_layer's_highest_heavy_atom_Å": -0.5, "bader_charge_of_the_bound_molecule_e": -0.16}, "reactions": [{"sort": "an attack at the O that anchors the inhibitor, with a ligand going to the face's Ti", "equation": "[C₂H₅O]* + MoO₂Cl₂ → Cl* + [C₂H₅O]MoO₂Cl"}], "not_searched": ["The layer leaves no site for exchange of its Cl with the face's O–H.", "The clean face's reaction O–H* + MoO₂Cl₂ → O–MoOCl₂(OH)* wasn't searched here.", "The clean face's reaction MoO₂Cl₂ → MoO₂Cl* + Cl* wasn't searched here."], "rates": {"celsius": [250, 400, 550], "gas_pressure_Pa": 10, "log10_collisions_with_a_site_per_second": [4.2, 4.2, 4.1], "the_whole_molecule": {"vibrations": "estimated", "entropy_of_adsorption_J_per_mol_K_at_400_C_and_1_bar": -190, "desorption": {"log10_prefactor_per_second_at_400_C": 17.9, "arrhenius_activation_energy_eV_at_400_C": {"r²SCAN+rVV10": 1.08, "rev-vdW-DF2": 0.85, "optB88-vdW": 1.06, "HSE06-D3(BJ)": 1.07, "ωB97M-V": 0.98}, "log10_rate_constant_per_second": {"r²SCAN+rVV10": [7.4, 9.8, 11.2], "rev-vdW-DF2": [9.7, 11.5, 12.7], "optB88-vdW": [7.7, 10.0, 11.4], "HSE06-D3(BJ)": [7.5, 9.9, 11.3], "ωB97M-V": [8.4, 10.6, 11.9], "spread": [2.3, 1.7, 1.5]}}, "log10_share_of_sites_taken_if_it_did_not_react": {"r²SCAN+rVV10": [-3.2, -5.6, -7.1], "rev-vdW-DF2": [-5.5, -7.4, -8.6], "optB88-vdW": [-3.5, -5.8, -7.3], "HSE06-D3(BJ)": [-3.3, -5.7, -7.2], "ωB97M-V": [-4.2, -6.4, -7.8], "spread": [2.3, 1.8, 1.5]}}, "reactions": [{"equation": "[C₂H₅O]* + MoO₂Cl₂ → Cl* + [C₂H₅O]MoO₂Cl, where the inhibitor's group is in square brackets", "note": "Its energy rises all the way to its products, with no transition state.", "vibrations": "estimated", "desorption_of_its_by_product": {"log10_prefactor_per_second_at_400_C": 19.1, "arrhenius_activation_energy_eV_at_400_C": {"r²SCAN+rVV10": 1.05, "optB88-vdW": 1.03, "HSE06-D3(BJ)": 0.9, "ωB97M-V": 0.96}, "log10_rate_constant_per_second": {"r²SCAN+rVV10": [8.9, 11.2, 12.6], "rev-vdW-DF2": [11.7, "at once", "at once"], "optB88-vdW": [9.1, 11.3, 12.7], "HSE06-D3(BJ)": [10.4, 12.3, "at once"], "ωB97M-V": [9.8, 11.9, 13.2], "spread": [2.8, null, null]}}, "log10_chance_that_a_colliding_molecule_reacts_before_it_leaves": {"r²SCAN+rVV10": [0.0, 0.0, 0.0], "rev-vdW-DF2": [0.0, -0.1, -0.3], "optB88-vdW": [-0.1, -0.1, -0.1], "HSE06-D3(BJ)": [0.0, 0.0, -0.1], "ωB97M-V": [-0.1, -0.1, -0.1], "spread": [0.1, 0.1, 0.3]}, "log10_rate_per_site_per_second": {"r²SCAN+rVV10": [4.2, 4.1, 4.1], "rev-vdW-DF2": [4.2, 4.1, 3.8], "optB88-vdW": [4.1, 4.1, 4.0], "HSE06-D3(BJ)": [4.2, 4.1, 4.0], "ωB97M-V": [4.1, 4.1, 4.0], "spread": [0.1, 0.0, 0.3]}}]}}, "on_the_layer_with_one_molecule_missing": {"doubts": ["Some of these results are doubtful; see the notes after them."], "the_layer_alone": {"room_above_the_roomiest_site_Å": 3.4, "gap_eV": {"r²SCAN+rVV10": 3.01, "HSE06-D3(BJ)": 4.18}, "band_edges_from_the_vacuum_eV": {"r²SCAN+rVV10": {"highest_filled": -6.4, "lowest_empty": -3.39}, "HSE06-D3(BJ)": {"highest_filled": -7.15, "lowest_empty": -2.97}}, "dipole_e_Å": 1.25}, "binding": {"value": {"quantity": "adsorption energy of the whole precursor, which is negative where it binds", "eV": {"r²SCAN+rVV10": -1.5, "HSE06-D3(BJ)": -1.52, "optB88-vdW": -1.41, "rev-vdW-DF2": -1.2, "ωB97M-V": -1.36}, "agreement": "The slab's 5 methods with dispersion agree on the sign, and span 0.32 eV, or 21% of r²SCAN+rVV10's value."}, "held_by": "bonding of its Mo to an inhibitor's O and bonding of its O to the face's Ti", "shortest_distances_Å": {"its O to the face's Ti": 2.18, "its Mo to an inhibitor's O": 2.01}, "height_of_its_Mo_above_the_undisturbed_layer's_highest_heavy_atom_Å": -0.6, "bader_charge_of_the_bound_molecule_e": -0.24}, "reactions": [{"sort": "exchange of its Cl with the face's O–H", "equation": "O–H* + MoO₂Cl₂ → O–MoO₂Cl* + HCl"}, {"sort": "an attack at the O that anchors the inhibitor, with a ligand going to the face's Ti", "equation": "[C₂H₅O]* + MoO₂Cl₂ → Cl* + [C₂H₅O]MoO₂Cl"}], "not_searched": ["The clean face's reaction O–H* + MoO₂Cl₂ → O–MoOCl₂(OH)* wasn't searched here.", "The clean face's reaction MoO₂Cl₂ → MoO₂Cl* + Cl* wasn't searched here."], "rates": {"celsius": [250, 400, 550], "gas_pressure_Pa": 10, "log10_collisions_with_a_site_per_second": [4.2, 4.2, 4.1], "the_whole_molecule": {"vibrations": "estimated", "entropy_of_adsorption_J_per_mol_K_at_400_C_and_1_bar": -190, "desorption": {"log10_prefactor_per_second_at_400_C": 17.9, "arrhenius_activation_energy_eV_at_400_C": {"r²SCAN+rVV10": 1.48, "rev-vdW-DF2": 1.18, "optB88-vdW": 1.39, "HSE06-D3(BJ)": 1.5, "ωB97M-V": 1.34}, "log10_rate_constant_per_second": {"r²SCAN+rVV10": [3.6, 6.8, 8.8], "rev-vdW-DF2": [6.5, 9.0, 10.6], "optB88-vdW": [4.5, 7.5, 9.4], "HSE06-D3(BJ)": [3.4, 6.7, 8.7], "ωB97M-V": [5.0, 7.9, 9.7], "spread": [3.1, 2.3, 1.9]}}, "log10_share_of_sites_taken_if_it_did_not_react": {"r²SCAN+rVV10": [-0.1, -2.7, -4.7], "rev-vdW-DF2": [-2.3, -4.9, -6.5], "optB88-vdW": [-0.5, -3.4, -5.3], "HSE06-D3(BJ)": [-0.1, -2.5, -4.6], "ωB97M-V": [-0.8, -3.7, -5.6], "spread": [2.2, 2.4, 1.9]}}, "reactions": [{"equation": "O–H* + MoO₂Cl₂ → O–MoO₂Cl* + HCl"}, {"equation": "[C₂H₅O]* + MoO₂Cl₂ → Cl* + [C₂H₅O]MoO₂Cl, where the inhibitor's group is in square brackets", "note": "Its energy rises all the way to its products, with no transition state.", "vibrations": "estimated", "log10_chance_that_a_colliding_molecule_reacts_before_it_leaves": {"r²SCAN+rVV10": [0.0, 0.0, 0.0], "rev-vdW-DF2": [0.0, 0.0, 0.0], "optB88-vdW": [0.0, 0.0, 0.0], "HSE06-D3(BJ)": [0.0, 0.0, 0.0], "ωB97M-V": [0.0, 0.0, 0.0], "spread": [0.0, 0.0, 0.0]}, "log10_rate_per_site_per_second_if_it_were_the_only_reaction": {"r²SCAN+rVV10": [4.2, 4.2, 4.1], "rev-vdW-DF2": [4.2, 4.2, 4.1], "optB88-vdW": [4.2, 4.1, 4.1], "HSE06-D3(BJ)": [4.2, 4.2, 4.1], "ωB97M-V": [4.2, 4.2, 4.1], "spread": [0.0, 0.1, 0.0]}}]}, "notes_on_the_results": {"doubts": ["D3's coefficients for Mo switch near these structures, by a step of about 0.10 eV for each such atom, so HSE06-D3(BJ)'s values are less sure."]}}, "notes_on_the_results": {"doubts": ["This is one patch of 1.5 nm² of one glass, whose sites differ from each other and from other patches'. It has a hollow about 5 Å deep. In r²SCAN+rVV10 its three water molecules gain 1.35, 1.05 and 0.44 eV in turn, so the last is too weakly bound to stay even in moist air, and the second would probably desorb in a hot, dry reactor."]}, "run_times": ["annealing of the layer with the learned potential PET-MAD and D3(BJ), 2 runs (147 to 153 atoms): 309 to 655 s each on 16 vCPUs (Intel Xeon).", "search for the precursor's poses on the layer with the learned potential PET-MAD and D3(BJ), 2 runs (152 to 158 atoms): 717 to 800 s each on 16 vCPUs (AMD EPYC, Intel Xeon).", "search for the precursor's reaction in the layer with the learned potential PET-MAD and D3(BJ), 3 runs (152 to 158 atoms): 1,740 to 2,519 s each on 16 vCPUs (AMD EPYC, Intel Xeon).", "r²SCAN+rVV10 relaxation of a molecule in the DFT code, with the learned potential PET-MAD choosing the steps, 4 runs (2 to 12 atoms): 15 to 229 s each on 8 vCPUs (AMD EPYC, Intel Xeon).", "r²SCAN+rVV10 single point of a molecule in the DFT code, with a search for lower electronic states, 4 runs (2 to 12 atoms): 16 to 180 s each on 8 vCPUs (AMD EPYC, Intel Xeon).", "r²SCAN+rVV10 relaxation, with the learned potential PET-MAD choosing the steps, 22 runs (140 to 158 atoms): 34 to 456 s each on 16 vCPUs (AMD EPYC, Intel Xeon).", "anneals by molecular dynamics, and relaxations with a learned potential, and not DFT, 5 runs (152 to 158 atoms): 63 to 223 s each on one shared H100.", "r²SCAN+rVV10 single point, with a search for lower electronic states, 13 runs (140 to 158 atoms): 99 to 591 s each on 16 vCPUs (AMD EPYC, Intel Xeon).", "r²SCAN+rVV10 search for a saddle in the DFT code, with the learned potential PET-MAD choosing the steps, 2 runs (158 atoms): 821 to 3,094 s each on 16 vCPUs (Intel Xeon).", "rev-vdW-DF2 single point, with a search for lower electronic states, 3 runs (140 to 153 atoms): 47 to 70 s each on 16 vCPUs (AMD EPYC).", "optB88-vdW single point, with a search for lower electronic states, 3 runs (140 to 153 atoms): 56 to 352 s each on 16 vCPUs (AMD EPYC, Intel Xeon).", "HSE06-D3(BJ) single point, with a search for lower electronic states, 3 runs (140 to 153 atoms): 400 to 1,496 s each on 16 vCPUs (AMD EPYC, Intel Xeon).", "ωB97M-V single point, with a search for lower electronic states, 3 runs (140 to 153 atoms): 1,275 to 1,467 s each on 16 vCPUs (AMD EPYC).", "rev-vdW-DF2 single point of a molecule in the DFT code, with a search for lower electronic states, 4 runs (2 to 12 atoms): 15 to 124 s each on 8 vCPUs (AMD EPYC, Intel Xeon).", "optB88-vdW single point of a molecule in the DFT code, with a search for lower electronic states, 4 runs (2 to 12 atoms): 11 to 122 s each on 8 vCPUs (AMD EPYC, Intel Xeon).", "HSE06-D3(BJ) single point of a molecule in the DFT code, with a search for lower electronic states, 2 runs (2 to 5 atoms): 14 to 23 s each on 8 vCPUs (AMD EPYC).", "ωB97M-V single point of a molecule in the DFT code, with a search for lower electronic states, 2 runs (2 to 5 atoms): 35 to 38 s each on 8 vCPUs (AMD EPYC).", "HSE06-D3(BJ) single point of a molecule in the DFT code, with a search for lower electronic states, 2 runs (12 atoms): 25 to 34 s each on 16 vCPUs (AMD EPYC).", "ωB97M-V single point of a molecule in the DFT code, with a search for lower electronic states, 2 runs (12 atoms): 63 to 66 s each on 16 vCPUs (AMD EPYC).", "rev-vdW-DF2 single points on 4 structures in the DFT code, with a search for lower electronic states (158 atoms): 786 s on 16 vCPUs (Intel Xeon).", "optB88-vdW single points on 4 structures in the DFT code, with a search for lower electronic states (158 atoms): 923 s on 16 vCPUs (Intel Xeon).", "HSE06-D3(BJ) single points on 4 structures in the DFT code, with a search for lower electronic states (158 atoms): 1,575 s on 16 vCPUs (AMD EPYC).", "ωB97M-V single points on 4 structures in the DFT code, with a search for lower electronic states (158 atoms): 10,522 s on 16 vCPUs (Intel Xeon).", "r²SCAN+rVV10 held relaxation, with the learned potential PET-MAD choosing the steps, 3 runs (152 atoms): 71 to 157 s each on 16 vCPUs (AMD EPYC, Intel Xeon).", "rev-vdW-DF2 single points on 6 structures in the DFT code, with a search for lower electronic states (152 atoms): 736 s on 16 vCPUs (Intel Xeon).", "optB88-vdW single points on 6 structures in the DFT code, with a search for lower electronic states (152 atoms): 1,238 s on 16 vCPUs (Intel Xeon).", "HSE06-D3(BJ) single points on 6 structures in the DFT code, with a search for lower electronic states (152 atoms): 3,038 s on 16 vCPUs (AMD EPYC).", "ωB97M-V single points on 6 structures in the DFT code, with a search for lower electronic states (152 atoms): 10,464 s on 16 vCPUs (AMD EPYC)."]}